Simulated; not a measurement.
{"formula": "Ti6CCl12", "space_group": "P1", "property": "effective masses", "method": {"name": "r²SCAN+U without spin–orbit coupling or phonons, as the bare bands' conductivity masses, averaged over each edge's carriers at 300 K", "program": "The DFT code and BoltzTraP2 26.3.1"}, "notes": ["A carrier's mass is the harmonic mean over directions.", "The distance to the next band is the least at one k-point, among the states within 0.1 eV of the edge.", "A density-of-states mass is that of one band with both spins which would hold as many carriers.", "The moments are held in their order, which a real crystal may have lost at 300 K. Another order, even of nearly the same energy, can halve or double a heavy mass.", "Values are capped at 50 mₑ. A heavier mass is only rough, and the interpolation's noise can make it far too light.", "These masses can depend strongly on the U, and with the same U two codes differed by a quarter in one of our tests. Real carriers in such a crystal may hop as small polarons, which are left out.", "Coordinates of k are in the reciprocal axes of the conventional cell.", "The remaining notes are on the crystal's structure and ground state.", "A non-collinear magnetic order, of which none was calculated, may be lower.", "In our tests on five chlorides and bromides, the gap in r²SCAN with a U was up to 1.5 eV too narrow.", "r²SCAN+U can choose the wrong magnetic order, or give one to a crystal that really has none.", "A U can give moments to a compound with one d electron that really has none, as it does the metal SrVO₃, and VO₂, whose ions really pair.", "With a U, an order of the d orbitals can distort a crystal far more than it really does."], "caution": "Some of these results are doubtful; see the notes after them.", "structure": {"cell": {"a": 7.845, "b": 7.861, "c": 7.866, "alpha": 107.14, "beta": 107.06, "gamma": 107.25}, "sites": [["Ti", "1a", 0, 0, 0], ["Ti", "1a", 0.0673, 0.6012, 0.2082], ["Ti", "1a", 0.14, 0.3405, 0.414], ["Ti", "1a", 0.3369, 0.4062, 0.1393], ["Ti", "1a", 0.7299, 0.1984, 0.0672], ["Ti", "1a", 0.9217, 0.2612, 0.7928], ["C", "1a", 0.0414, 0.2956, 0.1003], ["Cl", "1a", 0.1087, 0.9932, 0.3271], ["Cl", "1a", 0.1735, 0.6704, 0.5468], ["Cl", "1a", 0.2487, 0.3809, 0.7889], ["Cl", "1a", 0.3478, 0.0805, 0.0252], ["Cl", "1a", 0.4005, 0.7476, 0.2487], ["Cl", "1a", 0.4797, 0.4469, 0.4746], ["Cl", "1a", 0.5865, 0.1589, 0.735], ["Cl", "1a", 0.6637, 0.8583, 0.9595], ["Cl", "1a", 0.7222, 0.5221, 0.1793], ["Cl", "1a", 0.8088, 0.2251, 0.4105], ["Cl", "1a", 0.8878, 0.931, 0.6559], ["Cl", "1a", 0.9559, 0.6126, 0.8879]], "relaxed_in": "r²SCAN+U (U = 1.4 eV on Ti)", "starting_structure": "a guess, made by putting other elements into another crystal's structure, and relaxing or resizing it with learned potentials"}, "values": {"electron_mass_mₑ": 17, "electron_masses_by_direction_mₑ": {"along c": 6.5, "at 21° from a": "over 50", "at 11° from the normal to the ac plane": "over 50"}, "electron_density_of_states_mass_mₑ": 10, "effective_density_of_conduction_states_at_300_K_per_cm3": 8.1e+20, "conduction_bottom_at": "zone-boundary point k = (0, 0, 0.5)", "distance_to_the_next_conduction_band_of_its_spin_eV": 0.03, "distance_to_the_conduction_bottom_of_the_other_spin_eV": 0.05, "hole_mass_mₑ": 26, "hole_masses_by_direction_mₑ": {"along [01−1]": 15, "along [011]": 25, "normal to the bc plane": "over 50"}, "hole_density_of_states_mass_mₑ": 12, "effective_density_of_valence_states_at_300_K_per_cm3": 9.9e+20, "valence_top_at": "zone-boundary point k = (0.5, −0.5, 0.5)", "distance_to_the_next_valence_band_of_its_spin_eV": 0.22, "distance_to_the_valence_top_of_the_other_spin_eV": 0.02}, "ground_state": {"method": "r²SCAN+U", "program": "dft", "energy_above_hull_meV_per_atom": 96, "magnetic_order": "ferrimagnetic"}, "notes_on_the_results": {"notes": ["Electrons, whose edge lies at the zone-boundary point k = (0, 0, 0.5): 6.46 mₑ along c, 70 at 21° from a and 260 at 11° from the normal to the ac plane, with a harmonic mean of 17.4. Their density-of-states mass, that of one band with both spins which would hold as many carriers as all their valleys do, is 10.2 mₑ. At the edge's own wavevector, the next band of its spin lies 0.14 eV higher. Among the states within 0.1 eV of the edge, that vertical distance falls to about 0.03 eV. The other spin's edge lies about 0.05 eV higher.", "Holes, whose edge lies at the zone-boundary point k = (0.5, −0.5, 0.5): 14.8 mₑ along [01−1], 25.1 along [011] and 150 normal to the bc plane, with a harmonic mean of 26.3. Their density-of-states mass, that of one band with both spins which would hold as many carriers as all their valleys do, is 11.6 mₑ. At the edge's own wavevector, the next band of its spin lies 0.38 eV lower. Among the states within 0.1 eV of the edge, that vertical distance falls to about 0.22 eV. The other spin's edge lies about 0.02 eV lower.", "HSE06 puts the conduction bottom at zone-boundary point k = (0.5, 0, −0.5), so the electrons' masses may differ from these.", "The remaining notes are on the crystal's structure and ground state.", "The crystal's relaxation began in space group R-3 with 19 atoms in the primitive cell, and didn't keep that symmetry.", "Against the structure on which the magnetic orders were first compared, the lowest one's relaxation shifts atoms by up to 0.11 Å."], "on_the_method": {"known_error": "We have no test on magnets or on bands as narrow as its electrons' and holes', whose masses depend strongly on the functional and the U, and whose real carriers often hop as small polarons."}}, "run_times": {"this_property": ["r²SCAN+U single point with band energies, 5 runs (19 atoms, 120 k-points, spin-polarised): from 64 s (bands at 2 k-points) to 3.4 min (bands at 320 k-points) on 16 vCPUs (Intel Xeon), summing to 12 min.", "BoltzTraP2, band interpolation and Boltzmann transport (19 atoms, 16 bands, 305 irreducible k-points): 8 s on 4 vCPUs (Intel Xeon).", "Together these used 3.3 vCPU-hours."]}}